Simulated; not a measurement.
{"formula": "CdCr2O4", "space_group": "Fd-3m", "property": "electric field gradients and quadrupole couplings", "method": {"name": "r²SCAN+U (U = 1 eV on Cr)", "program": "dft", "known_error": "In our tests on 74 crystals, none a known magnet or with a U, 83 quadrupole couplings lay typically 10% from the measured ones, but small ones can be far off, and in four salts with nearly degenerate d orbitals Fe's Mössbauer splittings were mostly 1.6 to 3 times too large."}, "notes": ["The gradients are for atoms at rest. Vzz is the tensor's principal value of largest size. A coupling is the size of eQVzz/h, for the isotope's tabulated quadrupole moment Q (Stone, IAEA, INDC(NDS)-0833, 2021).", "The gradients are those of the magnetic state, whose order, uneven filling of the orbitals or slight distortion can give a site a gradient or an asymmetry that the structure's symmetry forbids. Where it makes a site's atoms differ, the largest is given. An NQR line leaves out the hyperfine field of that order, which would split it.", "The remaining notes are on the crystal's structure and ground state.", "In our tests on oxides, the gap in r²SCAN with a U missed measured ones by 0.5 eV on average, and was about as often too wide as too narrow.", "r²SCAN+U can choose the wrong magnetic order, or give one to a crystal that really has none."], "structure": {"origin_choice": 2, "cell": {"a": 8.625}, "sites": [["Cd", "8a", 0.125, 0.125, 0.125], ["Cr", "16d", 0.5, 0.5, 0.5], ["O", "32e", 0.2685, 0.2685, 0.2685]], "relaxed_in": "r²SCAN+U (U = 1 eV on Cr)", "starting_structure": "a measured one from the Crystallography Open Database"}, "values": {"sites": {"Cd": {"Vzz_1e21_V_per_m2": 0.0}, "Cr": {"Vzz_1e21_V_per_m2": -2.51, "asymmetry": 0.0, "isotope": "53Cr", "quadrupole_coupling_size_MHz": 9.1, "highest_NQR_line_MHz": 4.55}, "O": {"Vzz_1e21_V_per_m2": 0.55, "asymmetry": 0.0, "Vzz_axis": "along ⟨111⟩ (towards a neighbouring Cd)", "isotope": "17O", "quadrupole_coupling_size_MHz": 0.338, "highest_NQR_line_MHz": 0.101}}}, "ground_state": {"method": "r²SCAN+U", "program": "dft", "energy_above_hull_meV_per_atom": 0, "magnetic_order": "ferromagnetic"}, "notes_on_the_results": {"notes": ["Among the atoms of O, Vzz lies along 4 different directions.", "By Löwdin's projections, O's p orbital along the axis of Vzz holds 1.72 electrons, and the two across it 1.71 each on average. These counts move charge from anions to cations, so they compare only between sites with like neighbours, and to about 0.03 electron. In our tests an imbalance of under 0.2 electron followed the gradient poorly."]}, "run_times": {"this_property": ["r²SCAN+U single point with electric field gradients (14 atoms, 6×6×6 k-mesh, spin-polarised): 14 s on 4 vCPUs (AMD EPYC).", "r²SCAN+U single point (14 atoms, 6×6×6 k-mesh, spin-polarised): 17 s on 4 vCPUs (AMD EPYC).", "Together these used 2.1 vCPU-minutes."]}}